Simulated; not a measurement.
{"subject": "A step of wet etching: the Si–H bond of SiH₂(SiH₃)–H, attacked in water by H₂O₂, as an oxidant, with 3 further water molecules", "context": "The cluster is a free molecule that stands for one site of silicon, with no lattice to hold it. The etchant is met in peroxide baths. Clusters and etchants are crossed systematically, so this needn't be a workable etch, and one step's rate isn't a film's etch rate.", "cluster_smiles": "[SiH3][SiH2:1][H:2]", "etchant_smiles": "[OH:3][OH:4]", "numbered_atoms": "1 is the centre, 2 leaves it, and 3 or an atom like it attacks, and parts from 4. Protons on N, O, S and halogens are free to move, so the names are of the starting forms.", "total_charge": 0, "method": {"search": "A learned potential (OrbMol-v2), with a correction for the solvent that we fitted to DFT, searched at random for the complexes, intermediates and saddles, with protons passing directly or by way of the other molecules. It kept only paths on which the named etchant breaks the named bond, though a water may bind the centre too, and which leave the cluster's other bonds whole. So an attack by another of the molecules, on another bond or on a capping group may be faster. Most of that search ran on a quicker network that we taught to copy the potential, which then refined the lowest. All structures are closed shells, so no path by way of radicals, or of the solid's own electrons and holes, was searched.", "structures_and_vibrations": "B3LYP-D4 in PySCF, in a C-PCM continuum of water with SMD's radii (but at least 2 Å for metals), then converged the lowest candidates, followed each saddle downhill to both its ends by relaxations in short steps, and gave the vibrations, by differences of its forces. Its basis is def2-SVP on H to F, and def2-TZVP on heavier atoms without the main groups' f functions, with diffuse functions on N, chalcogens and halogens. Every structure, vibration and energy here is from DFT or beyond. ", "energies": "Final energies are single points by PySCF, in the def2-TZVPD basis with density fitting, in SMD's continuum of water at 25 °C, with SMD18's radii for Br and I and at least 2 Å for each metal. Elements past Kr have def2's scalar-relativistic core potentials, and there is no other relativity, no spin–orbit coupling and no counterpoise correction. The second continuum is C-PCM, with 1.2 times the van der Waals radii (1.32 Å for H, and at least 2.4 Å for metals) and no surface tensions. The values in a vacuum are on the same structures. There most ions with two or more negative charges don't bind their last electrons, which only the basis holds in. CCSD(T) is a composite estimate of its basis limit in a vacuum, with ωB97M-V's solvation energy added: Hartree–Fock in quadruple zeta, MP2's correlation extrapolated from triple and quadruple zeta (both by PySCF), and Psi4's DLPNO-CCSD(T) less its local MP2 in triple zeta, with its normal cut-offs, but for a tight one on pairs and looser ones on triples. The bases are jun-cc-pV(n+d)Z for H, B to F and Al to Cl, cc-pwCVnZ for the d block, and aug-cc-pwCVnZ less its highest diffuse shell for the heavier p block, with core potentials from Cu on. The d block's outer cores and the heavier p block's d shells are correlated, and other cores are frozen. On 14 small reactions of ours, the local approximation was 0.014 eV (0.6% of their mean size) from canonical CCSD(T) on average, and at most 0.04 eV (3%), and bound every complex a little too weakly.", "charges_and_bond_orders": "Charges, Wiberg's bond orders (both in intrinsic atomic orbitals) and frontier levels are ωB97M-V's in SMD. Atoms are numbered by their lines in that point's own structure, and angles are in degrees.", "free_energies": "A free energy adds to each method's energy the zero-point and thermal terms of a rigid rotor and harmonic oscillator, with Grimme's free-rotor entropy for soft modes, at 1 mol/L. Each state is the lowest arrangement that was found for it, with no symmetry number or entropy of conformers, so values are for one bond. Changes of conformer and of hydrogen bonds, the moves of protons away from an intermediate's centre or within the reactants' and products' complexes, and a metal's uptake of water are all taken to be fast.", "barriers_and_rates": "The barrier is the largest rise in free energy along the path, from the separate reactants, their complex, or any intermediate that is reached before that rise's top. B3LYP-D4, with estimated thermal terms, judges which minima off the path are so reached. But where such a minimum seemed deep enough to raise the barrier, and its way in lay within about 30 kJ/mol of that top, ωB97M-V at 25 °C settles it for all methods. Every method's barrier is along the path that is lowest by ωB97M-V, which needn't be its own lowest. Rates are Eyring's, with no tunnelling or recrossing. The continuum is that of pure water at 25 °C at every temperature, which is a rough stand-in for a hot or concentrated bath, and its own entropy is counted in the energy. Bringing molecules together costs a gas's entropy here, so a barrier from the separate reactants probably grows too fast with temperature, by roughly 15 kJ/mol in 100 K, and these rates give no reliable activation energy."}, "known_errors": "These calculations missed their check against measurements, in every method. On 31 measured rates of molecules in water, ωB97M-V's barriers are 13 kJ/mol (17%) off on average, which is over a hundredfold in rate. It orders 49 of 53 clearly different pairs of molecules' rates rightly, but its differences are about as far off as the measured ones are large. Against 19 etch rates of Si, Ge and their compounds, each taken as one site's barrier, it's 27 kJ/mol (30%) off, and orders only 16 of 21 clear pairs rightly, so it doesn't predict selectivities. Its 22 activation energies are 30 kJ/mol (51%) too low on average. No molecule tested an oxidation, fluoride's attack on Si, or any bond of Si or Ge but Si–O, and nothing tested HfO₂, ZrO₂, a low-k film or any III–V compound but AlN. For Si–Si and Si–H bonds, ωB97M-V's barriers are 4 kJ/mol (5%) off on average against five etch rates of silicon, in baths with no oxidant. In our oxidations by peroxides, ωB97M-V is on average 14 kJ/mol (about 12% of the barrier) above CCSD(T) at 100 highest saddles whose O–O is over 1.7 Å, by up to 49, but on average level with it at 292 shorter ones. So a barrier with a long O–O is probably too high, and its choice between two mechanisms with unlike O–O lengths is unreliable. The products' complex is the lowest oxidised form that was found, which may lie further steps beyond the last saddle. In our own tests, three new searches in place of the one, with an earlier and less thorough way of following them up, moved 102 barriers by 4 kJ/mol (6%) on average, 13 of them by over 10, and by at most 26. Converging and vibrating the structures again in a triple-zeta basis on every atom moved 21 smaller cases' barriers by 1.2 kJ/mol (1.4%) on average, and by at most 4. The forces leave out the grid's response. Adding it, on a finer grid, moved 34 structures' free energies by 0.3 kJ/mol on average (0.4% of a typical barrier), and by at most 3.", "separate_reactants": {"about": "The zero of every level is the cluster alone at 1 mol/L, and the etchant together with its waters at 1 mol/L, each in the continuum.", "cluster": {"centre": "Si2", "centre's_charge": 0.39, "centre's_neighbours": [{"atoms": "Si2–H6", "group": "H, which leaves", "length_ang": 1.487, "bond_order": 0.96, "charge": -0.13}, {"atoms": "Si2–Si1", "group": "SiH₃", "length_ang": 2.348, "bond_order": 1.01, "charge": 0.39, "angle_from_the_leaving_atom": 110}, {"atoms": "Si2–H7", "group": "H", "length_ang": 1.487, "bond_order": 0.96, "charge": -0.13, "angle_from_the_leaving_atom": 109}, {"atoms": "Si2–H8", "group": "H", "length_ang": 1.487, "bond_order": 0.96, "charge": -0.13, "angle_from_the_leaving_atom": 109}], "highest_filled_eV": -10.248, "lowest_empty_eV": 1.155}, "etchant_with_its_waters": {"molecules": "H₂O₂ + 3 H₂O", "highest_filled_eV": -10.452}}, "mechanism": "oxidation in one step", "lowest_path_found": [{"point": "the reactants' complex", "molecules": "Si₂H₆ + H₂O₂ + 3 H₂O", "free_energy_at_25_C_kJ_per_mol": {"ωB97M-V": 29.7, "PBE0-D3(BJ)": 29.0, "r²SCAN-D4": 29.0, "LC-ωPBE-D3(BJ)": 29.5, "CCSD(T)": 31.5, "ωB97M-V in C-PCM": 35.5}, "energy_without_thermal_terms_by_ωB97M-V_kJ_per_mol": -16.2, "centre": "Si2", "centre's_charge": 0.39, "centre's_neighbours": [{"atoms": "Si2–H3", "group": "H, which leaves", "length_ang": 1.487, "bond_order": 0.96, "charge": -0.13}, {"atoms": "Si2–Si1", "group": "SiH₃", "length_ang": 2.348, "bond_order": 1.01, "charge": 0.38, "angle_from_the_leaving_atom": 110}, {"atoms": "Si2–H12", "group": "H", "length_ang": 1.488, "bond_order": 0.96, "charge": -0.13, "angle_from_the_leaving_atom": 108}, {"atoms": "Si2–H13", "group": "H", "length_ang": 1.485, "bond_order": 0.96, "charge": -0.13, "angle_from_the_leaving_atom": 109}]}, {"point": "saddle 1", "what": "Between the two ends of its descents, Si2–O5 forms, H3–O5 forms, Si2–H3 breaks and O4–O5 breaks.", "unstable_mode_per_cm": "665i", "that_mode_mostly_changes": ["H3–O5", "O4–O5"], "free_energy_at_25_C_kJ_per_mol": {"ωB97M-V": 145.2, "PBE0-D3(BJ)": 132.1, "r²SCAN-D4": 103.8, "LC-ωPBE-D3(BJ)": 164.0, "CCSD(T)": 148.1, "ωB97M-V in C-PCM": 148.0}, "energy_without_thermal_terms_by_ωB97M-V_kJ_per_mol": 101.3, "centre": "Si2", "centre's_charge": 0.59, "centre's_neighbours": [{"atoms": "Si2–H3", "group": "H, which leaves", "length_ang": 1.56, "bond_order": 0.69, "charge": -0.12}, {"atoms": "Si2–Si1", "group": "SiH₃", "length_ang": 2.351, "bond_order": 0.97, "charge": 0.33, "angle_from_the_leaving_atom": 119}, {"atoms": "Si2–O5", "group": "O(O)", "length_ang": 1.864, "bond_order": 0.4, "charge": -0.54, "hydrogen_bonds_accepted": 1, "angle_from_the_leaving_atom": 61}, {"atoms": "Si2–H12", "group": "H", "length_ang": 1.534, "bond_order": 0.81, "charge": -0.24, "angle_from_the_leaving_atom": 93}, {"atoms": "Si2–H13", "group": "H", "length_ang": 1.493, "bond_order": 0.91, "charge": -0.18, "angle_from_the_leaving_atom": 123}], "other_changing_bonds": [{"atoms": "H3–O5", "length_ang": 1.768, "bond_order": 0.18}, {"atoms": "O4–O5", "length_ang": 1.656, "bond_order": 0.72}], "other_imaginary_modes_counted_as_real_per_cm": ["79i"]}, {"point": "the products' complex", "molecules": "Si₂H₆O + 4 H₂O", "free_energy_at_25_C_kJ_per_mol": {"ωB97M-V": -389.3, "PBE0-D3(BJ)": -389.3, "r²SCAN-D4": -389.9, "LC-ωPBE-D3(BJ)": -391.0, "CCSD(T)": -396.9, "ωB97M-V in C-PCM": -389.3}, "energy_without_thermal_terms_by_ωB97M-V_kJ_per_mol": -445.4, "centre": "Si2", "centre's_charge": 0.86, "centre's_neighbours": [{"atoms": "Si2–H3", "group": "H(O), which leaves", "length_ang": 2.978, "bond_order": 0, "charge": 0.39}, {"atoms": "Si2–Si1", "group": "SiH₃", "length_ang": 2.354, "bond_order": 0.96, "charge": 0.33}, {"atoms": "Si2–O4", "group": "OH", "length_ang": 1.663, "bond_order": 0.75, "charge": -0.91, "hydrogen_bonds_accepted": 0}, {"atoms": "Si2–H12", "group": "H", "length_ang": 1.484, "bond_order": 0.93, "charge": -0.16}, {"atoms": "Si2–H13", "group": "H", "length_ang": 1.49, "bond_order": 0.91, "charge": -0.17}]}], "barrier": {"at_25_C_kJ_per_mol": {"ωB97M-V": 145.2, "PBE0-D3(BJ)": 132.1, "r²SCAN-D4": 103.8, "LC-ωPBE-D3(BJ)": 164.0, "CCSD(T)": 148.1, "ωB97M-V in C-PCM": 148.0}, "range_over_the_methods_kJ_per_mol": 60.2, "that_range_as_percent_of_ωB97M-V's_barrier": 41, "by_ωB97M-V_it_runs": "from the separate reactants to saddle 1", "its_parts_by_ωB97M-V_kJ_per_mol": {"energy_in_a_vacuum": 76.8, "the_continuum": 24.5, "zero_point_energy": -1.8, "thermal_enthalpy": 0.3, "minus_T_times_entropy": 45.3}, "the_same_rise_by_the_structures'_B3LYP-D4_kJ_per_mol": 139.8}, "rates": [{"celsius": 25, "barrier_by_ωB97M-V_kJ_per_mol": 145.2, "log10_of_the_rate_per_second_with_1_mol_per_L_of_etchant": {"ωB97M-V": -12.6, "PBE0-D3(BJ)": -10.4, "r²SCAN-D4": -5.4, "LC-ωPBE-D3(BJ)": -15.9, "CCSD(T)": -13.2, "ωB97M-V in C-PCM": -13.1}, "log10_of_the_dilute_rate_constant_from_the_separate_reactants_by_ωB97M-V_L_per_mol_s": -12.6}, {"celsius": 80, "barrier_by_ωB97M-V_kJ_per_mol": 154.3, "log10_of_the_rate_per_second_with_1_mol_per_L_of_etchant": {"ωB97M-V": -10.0, "PBE0-D3(BJ)": -8.0, "r²SCAN-D4": -3.8, "LC-ωPBE-D3(BJ)": -12.7, "CCSD(T)": -10.4, "ωB97M-V in C-PCM": -10.4}}], "net_reaction": {"about": "That bond's reaction with the neutral reagent, between separate molecules in the continuum with no explicit water, each at 1 mol/L but for water, which is pure. The path's own products may differ from these, as by taking up water. Against eight measured equilibria, ωB97M-V's net reactions are 28 kJ/mol (109%) too favourable for the four in which HF replaces a borate's OH, and 6 (47%) off on average for the rest.", "smiles": "OO + [SiH3][SiH3] >> O + O[SiH2][SiH3]", "free_energy_at_25_C_kJ_per_mol": {"ωB97M-V": -406.1, "PBE0-D3(BJ)": -399.2, "r²SCAN-D4": -401.0, "LC-ωPBE-D3(BJ)": -406.6, "CCSD(T)": -417.8, "ωB97M-V in C-PCM": -403.6}, "energy_without_thermal_terms_by_ωB97M-V_kJ_per_mol": -423.4}, "other_saddles_or_held_points": {"about": "These are the structures' own B3LYP-D4 energies, with no thermal terms, above the reactants' complex. None is on the paths above.", "list": [{"between": ["the reactants' complex", "an adduct"], "is_a_saddle": true, "energy_kJ_per_mol": 74.0, "changing_bonds_ang": ["Si–O 2.15", "O–H 1.54", "O–H 1.12", "O–H 1.32", "O–H 1.03"]}, {"between": ["an adduct", "a side reaction's product"], "is_a_saddle": true, "energy_kJ_per_mol": 134.7, "changing_bonds_ang": ["Si–H 1.64", "O–O 1.72", "O–H 1.70"]}]}, "starts_in_the_search": 7584, "series": ["Si–H, with H or SiH₃ on the centre, in which what changes is the number of SiH₃ groups on the centre", "Si(SiH₃)–H, with H or OH on the centre, in which what changes is the number of OH groups on the centre", "Si(SiH₃)–H, with H or F on the centre, in which what changes is the number of F groups on the centre", "SiH₂(SiH₃)–H with each etchant"], "structures_ang": {"the separate cluster": ["Si 0.959 0.636 -0.232", "Si -0.959 -0.636 0.233", "H 0.786 1.385 -1.506", "H 1.211 1.614 0.860", "H 2.148 -0.247 -0.360", "H -1.225 -1.594 -0.873", "H -0.777 -1.407 1.492", "H -2.143 0.249 0.387"], "the reactants' complex": ["Si -1.157 -1.713 -0.586", "Si -2.267 -1.371 1.455", "H -3.511 -0.585 1.240", "O -0.649 1.895 1.052", "O 0.044 3.000 0.431", "O 2.335 -0.074 -1.086", "O 1.479 0.313 1.529", "O 0.625 1.938 -1.979", "H -1.947 -2.644 -1.435", "H -0.987 -0.437 -1.323", "H 0.183 -2.313 -0.358", "H -2.639 -2.682 2.052", "H -1.406 -0.644 2.422", "H 0.100 1.283 1.295", "H 0.224 2.653 -0.488", "H 3.279 0.083 -1.252", "H 2.162 -0.964 -1.432", "H 1.246 -0.544 1.918", "H 1.819 0.104 0.628", "H -0.160 1.504 -2.348", "H 1.227 1.198 -1.734"], "saddle 1": ["Si -2.118 0.706 1.568", "Si 0.186 0.933 1.982", "H 1.073 -0.344 2.101", "O 0.435 0.789 -1.054", "O 0.800 0.125 0.418", "O -1.103 -1.016 -2.066", "O -0.215 -2.475 0.035", "O 2.760 0.654 -2.214", "H -2.494 0.860 0.136", "H -2.591 -0.642 1.996", "H -2.907 1.705 2.345", "H 0.109 1.110 3.504", "H 0.732 2.279 1.639", "H 1.343 0.745 -1.509", "H -0.780 -1.360 -2.913", "H 3.438 0.326 -1.600", "H -0.908 -1.722 -1.398", "H 0.190 -1.615 0.293", "H -0.865 -2.664 0.729", "H -0.163 0.080 -1.498", "H 3.080 1.526 -2.495"], "the products' complex": ["Si -0.013 -2.216 -0.804", "Si 1.169 -0.531 -1.946", "H 1.503 1.467 0.237", "O 0.850 0.982 -1.334", "O 1.743 1.705 1.165", "O 0.127 0.052 2.627", "O -1.706 1.561 -0.999", "O -2.271 0.313 1.339", "H 0.385 -2.273 0.628", "H -1.478 -1.972 -0.873", "H 0.272 -3.539 -1.424", "H 2.632 -0.729 -1.800", "H 0.834 -0.590 -3.396", "H -0.114 1.243 -1.228", "H 2.693 1.528 1.235", "H 0.760 0.620 2.118", "H 0.446 -0.853 2.493", "H -1.878 2.506 -0.868", "H -1.946 1.127 -0.137", "H -2.598 -0.581 1.152", "H -1.410 0.179 1.813"]}, "run_times": ["search by a learned potential (OrbMol-v2) plus a model of solvation, 2 runs (13 to 21 atoms): 121 to 1,985 s each on 16 vCPUs (AMD EPYC).", "convergence of saddles, with the descents to their ends, by B3LYP-D4 in C-PCM water, in PySCF, 8 runs (21 atoms): 56 to 869 s each on 8 vCPUs (AMD EPYC, Intel Xeon).", "relaxation of the lowest candidates by B3LYP-D4 in C-PCM water, in PySCF, 2 runs (21 atoms): 268 to 277 s each on 8 vCPUs (Intel Xeon).", "vibrations by B3LYP-D4 in C-PCM water, in PySCF, 3 runs (21 atoms): 306 to 322 s each on 16 vCPUs (AMD EPYC, Intel Xeon).", "search by a learned potential (OrbMol-v2) plus a model of solvation, 4 runs (3 to 9 atoms): 10 to 60 s each on 4 vCPUs (AMD EPYC).", "relaxation of the lowest candidates by B3LYP-D4 in C-PCM water, in PySCF, 5 runs (3 to 13 atoms): 16 to 130 s each on 4 vCPUs (AMD EPYC).", "vibrations by B3LYP-D4 in C-PCM water, in PySCF, 5 runs (3 to 13 atoms): 7 to 184 s each on 4 vCPUs (AMD EPYC, Intel Xeon).", "def2-TZVPD single points in PySCF, in four functionals in SMD water, and in ωB97M-V also in C-PCM and a vacuum, 8 runs (3 to 21 atoms): 18 to 461 s each on 4 vCPUs (AMD EPYC, Intel Xeon)."]}